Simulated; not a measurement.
{"formula": "AlN", "space_group": "P6_3mc", "property": "large polarons", "method": {"name": "r²SCAN, by Fröhlich's model and Feynman's solution of it, from the band masses, the Born charges and the vibrations at Γ", "program": "dft", "known_error": "In our tests on six simple semiconductors and halides, the electrons' coupling lay within 20% of the value that follows from measurements in five (listed by Devreese, arXiv:cond-mat/0004497) and was half of it in CuCl (whose measured phonon we took from memory), and holes, edges of d or f bands and compounds of Pb, Bi or Po weren't tested."}, "notes": ["Masses are in electron masses, at the polar phonons' energy from each band edge, and α is the Fröhlich coupling. The model leaves out short-range forces, which can trap a carrier whatever its α.", "The remaining notes are on the crystal's structure and ground state.", "A crystal with this formula and space group has been made, but this one began from another, predicted structure, and needn't have the same arrangement of atoms.", "The gap in r²SCAN is typically 20 to 30% too narrow, by our tests."], "structure": {"cell": {"a": 3.097, "c": 10.034}, "sites": [["Al", "2a", 0, 0, 0], ["Al", "2b", "1/3", "2/3", 0.2489], ["N", "2a", 0, 0, 0.3105], ["N", "2b", "1/3", "2/3", 0.0605]], "relaxed_in": "r²SCAN", "starting_structure": "a calculated one from the Open Quantum Materials Database"}, "values": {"electron_frohlich_coupling": 0.831, "electron_polaron_binding_meV": 95, "electron_polaron_mass_m_e": 0.54, "hole_frohlich_coupling": 1.74, "hole_polaron_binding_meV": 201, "hole_polaron_mass_m_e": 3.3, "mean_longitudinal_polar_phonon_meV": 113}, "ground_state": {"method": "r²SCAN", "program": "dft", "energy_above_hull_meV_per_atom": 13, "magnetic_order": "none"}, "notes_on_the_results": {"notes": ["ε∞ is 4.24 and ε₀ is 8.09, and 1/ε∞ − 1/ε₀, as a mean over directions, is 0.112. The longitudinal polar modes that screen most lie at about 113 meV.", "Electrons, at M: the conductivity mass is 0.47, and α uses ⟨√m⟩² = 0.46. Summed over the polar modes, α is 0.83, and with a mean phonon of 113 meV the length √(ħ/2mω) is 8.6 Å. The polaron is bound by 95.0 meV, and its mass is 0.54.", "Holes, at Γ: the conductivity mass is 2.1, and α uses ⟨√m⟩² = 2.0. Summed over the polar modes, α is 1.74, and with a mean phonon of 113 meV the length √(ħ/2mω) is 4.1 Å. The polaron is bound by 201 meV, and its mass is 3.3. With the band's anisotropy, the coupling adds to the polaron's mass, to first order, as α = 2.32 would in a round band. By direction and band, the masses run from about 0.50 to 4.2 or more, so one mass stands for them only roughly. So heavy a carrier, with so short a length, may really be a small polaron, which this model doesn't describe. The band is no ellipsoid, and by a rough estimate its warping could change the polaron's mass by a tenth to a fifth.", "Each band within 0.12 eV of an edge is calculated out to 0.4 Å⁻¹ from it, and interpolated smoothly between the calculated directions. The conductivity mass is from the carriers' mean squared speed in those bands, by Boltzmann's weights. Their kT is set to two fifths of the phonons' energy, so that a parabolic band's current would be carried at that energy.", "For the coupling and the range of masses, a band is taken as a parabola in each direction, which understates α and the polaron's mass where it flattens further out. Where it doesn't reach the phonons' energy, the parabola is fitted where it comes nearest to that, and is rough. In the coupling, a split-off band counts by its Boltzmann factor at 300 K, or is left out if it's over 0.04 eV away and flat in some direction. A polaron's mass is the conductivity mass times the factor that Feynman's whole solution gives for the ellipsoid that best fits its band.", "The remaining notes are on the crystal's structure and ground state.", "The crystal lies 13 meV per atom above another structure of this formula, a measured one (COD 9008860) in space group P6_3mc too but with its atoms arranged differently."]}, "run_times": {"this_property": ["r²SCAN DFPT Γ-point phonons, permittivity and Born charges with their ground state (8 atoms, 192 k-points, 192-point k-mesh for the density and further k-points of its own for the field's response): 11 s on 16 vCPUs (AMD EPYC).", "r²SCAN single point with band energies, 2 runs (8 atoms, 192 k-points): 6 s (bands at 49 k-points) and 7 s (bands at 42 k-points) on 4 vCPUs (AMD EPYC).", "Together these used 3.8 vCPU-minutes."]}}